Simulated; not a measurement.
{"material": "amorphous MgZrO₃ on Ge", "family": "amorphous insulators on silicon, germanium and other cubic channels", "design": {"channel": "Ge", "host": "Mg", "guest": "Zr", "share": 0.5, "nitrogen": 0}, "what": "one periodic stack of amorphous MgZrO₃ and Ge(001), with two interfaces", "formula": "Mg27Zr27Ge88O97", "method": "A stack is periodic, with two abrupt interfaces on Ge(001), and has no native oxide, interlayer, hydrogen or fixed charge. The insulator has just enough extra anions to take the electrons of the faces' cut bonds. The insulator was melted and quenched between the faces by the learned potential PET-MAD, with every mass set to 25 u, under restraints that keep the channel whole, its back bonds free of anions, the anions apart and the film unpolarised. Then r²SCAN relaxed it for up to about eight steps at one k-point, with the channel's inner planes held, and lined up the two sides by the potentials at their atoms. The insulator's edges are medians over 6 cells of the glass alone, which PET-MAD quenched and r²SCAN relaxed. They are from PBE0 with 1/ε∞ of exact exchange, in one snapshot of PET-MAD's zero-point and 300 K vibrations. The channel's edges are HSE06's at r²SCAN's lattice, with the valence edge raised as spin–orbit coupling raises r²SCAN's. The code is our DFT code, but for the channel's lattice and spin–orbit shift and the glass's ε∞, which are VASP's.", "check_against_measurements": {"summary": "This method failed its check, against internal photoemission from one group on 12 channels and photoemission from seven groups on silicon. Between channels, a change in the insulator's conduction edge over the channel's valence edge was 0.68 eV off (root mean square), where 0.5 was allowed and predicting no change gives 0.70. A change of insulator was 0.69 eV off for electrons, against 0.64, and 0.87 for holes, against 0.92. Without silica, both were about twice as far off as predicting no change. Against internal photoemission, the conduction edges of insulators other than silica lay 0.5 eV too low on silicon, on average, and 0.5 eV too high on germanium. Barriers for holes were 0.7 eV too high on average, and Al₂O₃'s and HfO₂'s on silicon 0.9 to 2.3 eV too high. Nine of the alloy channels weren't compared, SiGe among them. The channel's gap, which the barrier for electrons subtracts, is unchecked, as are the density, the permittivity and the bonds.", "properties": {}}, "caveats": ["The potential feels no long-range field, and it sets where the ions near the interface end up, and so the interface's dipole. Melting eight pairs again in r²SCAN moved their mean barriers by up to 0.7 eV, and the standard errors leave that out.", "A stack has a gap if r²SCAN gives it over 0.3 eV at its one k-point. The others are averaged in, and the mean is unsound if they are the majority.", "By our own rule, a cell is partly crystallised if its cations' strongest Bragg peak is over half a perfect crystal's. Glassy ones have 0.15 to 0.4 of it, and some lie between.", "The hybrid's gaps of these glasses can miss those of real films by about 2 eV either way. Silica's is 9.9 eV against a measured 8.9 (Afanas'ev and Stesmans, 2000)."], "this_stack": {"electron_barrier_ev": 2.765, "hole_barrier_ev": 2.58, "r2scan_gap_at_one_k_point_ev": 0.917}, "mean_of_all_stacks": {"electron_barrier_ev": 2.514, "hole_barrier_ev": 2.831, "percent_with_a_gap": 100.0}, "partly_crystallised": false, "strongest_bragg_peak_of_the_cations": 0.227, "mean_atom_of_the_channel_faces": {"bonds_to_insulator_anions": 2.0, "bonds_to_insulator_cations": 0.188, "bonds_along_the_face": 0.0, "share_with_under_four_bonds": 0.0}, "largest_force_left_ev_angstrom": 0.072, "quench_ps": 14.1, "structure_from_learned_potential": {"lattice_angstrom": [[11.361, 0.0, 0.0], [0.0, 11.361, 0.0], [0.0, 0.0, 31.471]], "sites_fractional": [["Ge", 0.0475, 0.0305, 0.4539], ["Ge", 0.2389, 0.2573, 0.4539], ["Ge", 0.0172, 0.5218, 0.4415], ["Ge", 0.2451, 0.7191, 0.4549], ["Ge", 0.5305, 0.0343, 0.4527], ["Ge", 0.7448, 0.243, 0.4582], ["Ge", 0.5385, 0.5416, 0.456], ["Ge", 0.7458, 0.7516, 0.4465], ["Ge", 0.1289, 0.3764, 0.4019], ["Ge", 0.384, 0.1423, 0.4099], ["Ge", 0.142, 0.8757, 0.4101], ["Ge", 0.3874, 0.6266, 0.4069], ["Ge", 0.6325, 0.382, 0.4118], ["Ge", 0.8871, 0.1321, 0.4117], ["Ge", 0.6255, 0.8876, 0.4057], ["Ge", 0.8797, 0.6401, 0.4016], ["Ge", 0.0001, 0.2512, 0.3608], ["Ge", 0.2608, 0.0063, 0.364], ["Ge", 0.0109, 0.7624, 0.3609], ["Ge", 0.2592, 0.503, 0.3609], ["Ge", 0.5067, 0.2605, 0.3631], ["Ge", 0.7595, 0.0069, 0.3631], ["Ge", 0.5033, 0.7571, 0.3613], ["Ge", 0.7537, 0.5025, 0.3623], ["Ge", 0.125, 0.125, 0.3159], ["Ge", 0.375, 0.375, 0.3159], ["Ge", 0.125, 0.625, 0.3159], ["Ge", 0.375, 0.875, 0.3159], ["Ge", 0.625, 0.125, 0.3159], ["Ge", 0.875, 0.375, 0.3159], ["Ge", 0.625, 0.625, 0.3159], ["Ge", 0.875, 0.875, 0.3159], ["Ge", 0.0, 0.0, 0.2707], ["Ge", 0.25, 0.25, 0.2707], ["Ge", 0.0, 0.5, 0.2707], ["Ge", 0.25, 0.75, 0.2707], ["Ge", 0.5, 0.0, 0.2707], ["Ge", 0.75, 0.25, 0.2707], ["Ge", 0.5, 0.5, 0.2707], ["Ge", 0.75, 0.75, 0.2707], ["Ge", 0.125, 0.375, 0.2256], ["Ge", 0.375, 0.125, 0.2256], ["Ge", 0.125, 0.875, 0.2256], ["Ge", 0.375, 0.625, 0.2256], ["Ge", 0.625, 0.375, 0.2256], ["Ge", 0.875, 0.125, 0.2256], ["Ge", 0.625, 0.875, 0.2256], ["Ge", 0.875, 0.625, 0.2256], ["Ge", 0.0, 0.25, 0.1805], ["Ge", 0.25, 0.0, 0.1805], ["Ge", 0.0, 0.75, 0.1805], ["Ge", 0.25, 0.5, 0.1805], ["Ge", 0.5, 0.25, 0.1805], ["Ge", 0.75, 0.0, 0.1805], ["Ge", 0.5, 0.75, 0.1805], ["Ge", 0.75, 0.5, 0.1805], ["Ge", 0.125, 0.125, 0.1354], ["Ge", 0.375, 0.375, 0.1354], ["Ge", 0.125, 0.625, 0.1354], ["Ge", 0.375, 0.875, 0.1354], ["Ge", 0.625, 0.125, 0.1354], ["Ge", 0.875, 0.375, 0.1354], ["Ge", 0.625, 0.625, 0.1354], ["Ge", 0.875, 0.875, 0.1354], ["Ge", 0.9957, 0.0019, 0.0914], ["Ge", 0.2531, 0.2506, 0.0894], ["Ge", 0.9996, 0.4989, 0.0917], ["Ge", 0.2622, 0.7433, 0.0898], ["Ge", 0.4995, 0.996, 0.0901], ["Ge", 0.7529, 0.2487, 0.088], ["Ge", 0.5043, 0.4954, 0.0867], ["Ge", 0.753, 0.7488, 0.0899], ["Ge", 0.1229, 0.378, 0.0469], ["Ge", 0.3742, 0.1177, 0.0452], ["Ge", 0.1282, 0.8744, 0.0535], ["Ge", 0.3869, 0.6233, 0.0388], ["Ge", 0.6321, 0.3701, 0.0395], ["Ge", 0.8789, 0.1243, 0.0426], ["Ge", 0.626, 0.8705, 0.0453], ["Ge", 0.8802, 0.6229, 0.0456], ["Ge", 0.0278, 0.231, 1.0], ["Ge", 0.226, 0.0046, 0.0043], ["Ge", 0.019, 0.7496, 0.0064], ["Ge", 0.2193, 0.5288, 0.0022], ["Ge", 0.5165, 0.2192, 0.9998], ["Ge", 0.729, 0.0135, 0.0007], ["Ge", 0.547, 0.7216, 0.9947], ["Ge", 0.7632, 0.5045, 0.9963], ["O", 0.6216, 0.1141, 0.9792], ["O", 0.0947, 0.0507, 0.809], ["Mg", 0.4518, 0.5267, 0.6534], ["Zr", 0.4327, 0.6856, 0.5497], ["Mg", 0.7447, 0.7039, 0.5411], ["O", 0.2061, 0.068, 0.6586], ["O", 0.547, 0.0749, 0.81], ["Mg", 0.1978, 0.6793, 0.6723], ["O", 0.0165, 0.4587, 0.5702], ["Mg", 0.6435, 0.5775, 0.7063], ["Zr", 0.9034, 0.9223, 0.9116], ["O", 0.797, 0.8923, 0.75], ["O", 0.066, 0.4058, 0.6665], ["O", 0.6632, 0.6313, 0.4693], ["Mg", 0.7439, 0.6268, 0.9163], ["O", 0.5391, 0.817, 0.8615], ["O", 0.6728, 0.7536, 0.6922], ["O", 0.6414, 0.5738, 0.8704], ["O", 0.6826, 0.2687, 0.8892], ["Mg", 0.5812, 0.4059, 0.8739], ["O", 0.6316, 0.915, 0.6151], ["Mg", 0.6328, 0.461, 0.5936], ["Mg", 0.8947, 0.9033, 0.5321], ["Zr", 0.1117, 0.1651, 0.8626], ["O", 0.849, 0.557, 0.8289], ["O", 0.3957, 0.6136, 0.8316], ["Mg", 0.1194, 0.2272, 0.6542], ["O", 0.849, 0.1329, 0.7901], ["Zr", 0.2772, 0.9398, 0.6198], ["O", 0.6423, 0.1297, 0.4749], ["O", 0.1064, 0.58, 0.7166], ["O", 0.4719, 0.6155, 0.7067], ["O", 0.0218, 0.8587, 0.7284], ["Zr", 0.3714, 0.3761, 0.8118], ["O", 0.1977, 0.257, 0.8142], ["O", 0.9681, 0.2837, 0.863], ["O", 0.9749, 0.4497, 0.4875], ["Zr", 0.4079, 0.2186, 0.6037], ["O", 0.0862, 0.6351, 0.6231], ["O", 0.4642, 0.4873, 0.9135], ["O", 0.5811, 0.7756, 0.5402], ["Mg", 0.542, 0.1803, 0.9012], ["O", 0.9902, 0.8303, 0.8108], ["Mg", 0.6261, 0.8416, 0.7482], ["O", 0.6493, 0.2369, 0.7317], ["O", 0.2826, 0.5165, 0.6616], ["O", 0.7539, 0.4794, 0.7424], ["Mg", 0.1842, 0.7827, 0.9358], ["O", 0.4739, 0.3681, 0.5813], ["O", 0.5401, 0.4311, 0.809], ["Mg", 0.322, 0.0404, 0.9122], ["O", 0.7197, 0.3048, 0.6002], ["O", 0.9784, 0.2819, 0.9526], ["Zr", 0.1055, 0.7197, 0.7619], ["O", 0.1643, 0.1288, 0.4768], ["O", 0.3249, 0.0711, 0.5752], ["Zr", 0.3339, 0.3618, 0.9135], ["Zr", 0.4109, 0.6616, 0.7644], ["Mg", 0.1401, 0.8972, 0.8421], ["O", 0.4506, 0.2507, 0.9506], ["O", 0.0444, 0.0103, 0.8892], ["O", 0.9698, 0.0954, 0.6401], ["O", 0.9154, 0.8726, 0.6532], ["O", 0.2351, 0.4421, 0.9574], ["Zr", 0.8154, 0.0029, 0.6217], ["Zr", 0.2127, 0.4355, 0.7129], ["O", 0.5501, 0.1225, 0.5716], ["O", 0.3161, 0.7437, 0.5026], ["Mg", 0.7049, 0.1864, 0.5539], ["O", 0.762, 0.3409, 0.8125], ["O", 0.8011, 0.0322, 0.876], ["Mg", 0.1304, 0.4841, 0.5183], ["O", 0.381, 0.2583, 0.7641], ["Zr", 0.9535, 0.682, 0.8513], ["Zr", 0.813, 0.2876, 0.7545], ["Zr", 0.5226, 0.95, 0.5595], ["O", 0.8372, 0.7627, 0.8927], ["Mg", 0.1795, 0.0263, 0.5352], ["Mg", 0.988, 0.4416, 0.8206], ["Zr", 0.5123, 0.1372, 0.7533], ["O", 0.1403, 0.9149, 0.5785], ["O", 0.0405, 0.0824, 0.7315], ["O", 0.4729, 0.9732, 0.4983], ["Mg", 0.5494, 0.7767, 0.6442], ["O", 0.5007, 0.6318, 0.6075], ["O", 0.1366, 0.6579, 0.9828], ["Zr", 0.8501, 0.7682, 0.7026], ["O", 0.2875, 0.9769, 0.8561], ["Mg", 0.5616, 0.024, 0.6609], ["Zr", 0.8057, 0.2002, 0.8529], ["Zr", 0.942, 0.9778, 0.7742], ["Zr", 0.6831, 0.2835, 0.6615], ["O", 0.1921, 0.2627, 0.7125], ["Mg", 0.3753, 0.4204, 0.5351], ["O", 0.2666, 0.9311, 0.9572], ["O", 0.1289, 0.1167, 0.9868], ["O", 0.0279, 0.9745, 0.5047], ["O", 0.1595, 0.8405, 0.6555], ["O", 0.3073, 0.6868, 0.9061], ["Zr", 0.4451, 0.9419, 0.8316], ["O", 0.0998, 0.7614, 0.8814], ["O", 0.806, 0.8066, 0.4928], ["O", 0.8929, 0.7692, 0.5737], ["O", 0.1347, 0.6074, 0.469], ["O", 0.8578, 0.6077, 0.6645], ["O", 0.4954, 0.1917, 0.6575], ["O", 0.2379, 0.1969, 0.9042], ["O", 0.7683, 0.545, 0.5655], ["Zr", 0.1551, 0.4719, 0.6097], ["O", 0.2629, 0.5307, 0.5602], ["O", 0.4189, 0.8966, 0.6605], ["O", 0.5501, 0.9898, 0.7217], ["Mg", 0.907, 0.6004, 0.6021], ["O", 0.032, 0.5372, 0.8813], ["O", 0.2712, 0.7441, 0.7275], ["Zr", 0.932, 0.4944, 0.7072], ["O", 0.303, 0.4971, 0.7648], ["O", 0.8293, 0.4971, 0.9453], ["O", 0.0011, 0.8392, 0.961], ["O", 0.2573, 0.3514, 0.498], ["O", 0.2269, 0.7599, 0.8089], ["O", 0.6093, 0.661, 0.772], ["O", 0.442, 0.2902, 0.865], ["O", 0.4896, 0.0235, 0.8966], ["O", 0.5342, 0.7702, 0.9418], ["Zr", 0.0577, 0.9814, 0.6777], ["O", 0.9192, 0.6556, 0.7438], ["Zr", 0.6899, 0.5286, 0.8014], ["Mg", 0.9635, 0.4149, 0.9171], ["O", 0.7774, 0.2912, 0.5098], ["Mg", 0.6081, 0.9084, 0.9114], ["O", 0.4597, 0.8345, 0.7753], ["O", 0.3913, 0.8413, 0.5791], ["O", 0.6075, 0.4508, 0.6592], ["O", 0.0782, 0.5939, 0.8076], ["O", 0.8382, 0.3304, 0.69], ["Mg", 0.0434, 0.7964, 0.6052], ["Mg", 0.3793, 0.9006, 0.7224], ["O", 0.3318, 0.0358, 0.7571], ["O", 0.4802, 0.5345, 0.5085], ["O", 0.2395, 0.2998, 0.6134], ["O", 0.6658, 0.6224, 0.9779], ["Mg", 0.8673, 0.4231, 0.5364], ["O", 0.9716, 0.3845, 0.7604], ["O", 0.8053, 0.0369, 0.5606], ["Zr", 0.2025, 0.1506, 0.7627], ["Zr", 0.2157, 0.6224, 0.8547], ["Zr", 0.4776, 0.6568, 0.8875], ["O", 0.7567, 0.9357, 0.9526], ["O", 0.7201, 0.1025, 0.658], ["O", 0.2581, 0.4426, 0.8612]]}, "structure_after_r2scan": {"lattice_angstrom": [[11.361, 0.0, 0.0], [0.0, 11.361, 0.0], [0.0, 0.0, 31.471]], "sites_fractional": [["Ge", 0.0274, 0.0277, 0.4526], ["Ge", 0.2246, 0.2514, 0.4522], ["Ge", 0.006, 0.5185, 0.4399], ["Ge", 0.2318, 0.7165, 0.4543], ["Ge", 0.5239, 0.0265, 0.4507], ["Ge", 0.7336, 0.2393, 0.4564], ["Ge", 0.5234, 0.5384, 0.4541], ["Ge", 0.7336, 0.7442, 0.4434], ["Ge", 0.1202, 0.375, 0.4009], ["Ge", 0.3752, 0.1374, 0.4106], ["Ge", 0.1301, 0.8742, 0.4109], ["Ge", 0.3765, 0.6282, 0.4062], ["Ge", 0.6227, 0.3796, 0.4115], ["Ge", 0.8766, 0.1325, 0.4099], ["Ge", 0.6199, 0.8854, 0.4034], ["Ge", 0.8721, 0.6375, 0.3999], ["Ge", 0.9959, 0.248, 0.3594], ["Ge", 0.2544, 0.0019, 0.364], ["Ge", 0.0069, 0.7588, 0.3601], ["Ge", 0.2549, 0.4996, 0.3603], ["Ge", 0.5012, 0.2547, 0.3627], ["Ge", 0.7558, 0.0035, 0.3614], ["Ge", 0.4986, 0.7532, 0.3601], ["Ge", 0.7481, 0.4978, 0.3614], ["Ge", 0.125, 0.125, 0.3159], ["Ge", 0.375, 0.375, 0.3159], ["Ge", 0.125, 0.625, 0.3159], ["Ge", 0.375, 0.875, 0.3159], ["Ge", 0.625, 0.125, 0.3159], ["Ge", 0.875, 0.375, 0.3159], ["Ge", 0.625, 0.625, 0.3159], ["Ge", 0.875, 0.875, 0.3159], ["Ge", 0.0, 0.0, 0.2707], ["Ge", 0.25, 0.25, 0.2707], ["Ge", 0.0, 0.5, 0.2707], ["Ge", 0.25, 0.75, 0.2707], ["Ge", 0.5, 0.0, 0.2707], ["Ge", 0.75, 0.25, 0.2707], ["Ge", 0.5, 0.5, 0.2707], ["Ge", 0.75, 0.75, 0.2707], ["Ge", 0.125, 0.375, 0.2256], ["Ge", 0.375, 0.125, 0.2256], ["Ge", 0.125, 0.875, 0.2256], ["Ge", 0.375, 0.625, 0.2256], ["Ge", 0.625, 0.375, 0.2256], ["Ge", 0.875, 0.125, 0.2256], ["Ge", 0.625, 0.875, 0.2256], ["Ge", 0.875, 0.625, 0.2256], ["Ge", 0.0, 0.25, 0.1805], ["Ge", 0.25, 0.0, 0.1805], ["Ge", 0.0, 0.75, 0.1805], ["Ge", 0.25, 0.5, 0.1805], ["Ge", 0.5, 0.25, 0.1805], ["Ge", 0.75, 0.0, 0.1805], ["Ge", 0.5, 0.75, 0.1805], ["Ge", 0.75, 0.5, 0.1805], ["Ge", 0.125, 0.125, 0.1354], ["Ge", 0.375, 0.375, 0.1354], ["Ge", 0.125, 0.625, 0.1354], ["Ge", 0.375, 0.875, 0.1354], ["Ge", 0.625, 0.125, 0.1354], ["Ge", 0.875, 0.375, 0.1354], ["Ge", 0.625, 0.625, 0.1354], ["Ge", 0.875, 0.875, 0.1354], ["Ge", 0.9933, 0.0036, 0.0916], ["Ge", 0.2506, 0.2512, 0.0897], ["Ge", 0.9977, 0.4997, 0.0918], ["Ge", 0.259, 0.7451, 0.0901], ["Ge", 0.4978, 0.9966, 0.0904], ["Ge", 0.75, 0.2493, 0.0881], ["Ge", 0.5008, 0.4972, 0.0872], ["Ge", 0.7503, 0.7501, 0.0902], ["Ge", 0.1175, 0.3759, 0.0468], ["Ge", 0.3675, 0.1142, 0.0452], ["Ge", 0.1221, 0.873, 0.0533], ["Ge", 0.3787, 0.6212, 0.0388], ["Ge", 0.6237, 0.3684, 0.0399], ["Ge", 0.8729, 0.1229, 0.0418], ["Ge", 0.6214, 0.87, 0.045], ["Ge", 0.874, 0.6217, 0.0458], ["Ge", 0.0213, 0.2298, 0.9997], ["Ge", 0.2185, 0.0016, 0.0038], ["Ge", 0.0107, 0.7482, 0.0069], ["Ge", 0.2103, 0.5265, 0.0018], ["Ge", 0.5056, 0.219, 1.0], ["Ge", 0.7193, 0.0135, 0.9999], ["Ge", 0.5362, 0.7217, 0.9955], ["Ge", 0.7505, 0.5059, 0.9977], ["O", 0.6117, 0.115, 0.9799], ["O", 0.0711, 0.0428, 0.8075], ["Mg", 0.4299, 0.5177, 0.6524], ["Zr", 0.4172, 0.6863, 0.5493], ["Mg", 0.7381, 0.6806, 0.5372], ["O", 0.1833, 0.0575, 0.6556], ["O", 0.5245, 0.0618, 0.8071], ["Mg", 0.1767, 0.6727, 0.6707], ["O", 0.004, 0.4409, 0.5684], ["Mg", 0.6234, 0.5622, 0.7036], ["Zr", 0.8887, 0.9144, 0.91], ["O", 0.7762, 0.8824, 0.748], ["O", 0.0458, 0.3968, 0.6655], ["O", 0.6538, 0.6208, 0.4651], ["Mg", 0.7272, 0.6175, 0.9154], ["O", 0.5225, 0.8083, 0.8617], ["O", 0.6495, 0.7385, 0.6924], ["O", 0.6202, 0.5651, 0.871], ["O", 0.6637, 0.2588, 0.8885], ["Mg", 0.5597, 0.3978, 0.8737], ["O", 0.6204, 0.8968, 0.6186], ["Mg", 0.6203, 0.4378, 0.5902], ["Mg", 0.873, 0.8909, 0.5302], ["Zr", 0.091, 0.1579, 0.8617], ["O", 0.8258, 0.5492, 0.8289], ["O", 0.3746, 0.6107, 0.8323], ["Mg", 0.106, 0.2192, 0.6539], ["O", 0.827, 0.1249, 0.7877], ["Zr", 0.2619, 0.9358, 0.6137], ["O", 0.6289, 0.1293, 0.473], ["O", 0.0849, 0.5703, 0.7155], ["O", 0.4517, 0.5964, 0.7077], ["O", 0.0018, 0.8461, 0.7255], ["Zr", 0.3486, 0.3625, 0.8112], ["O", 0.1779, 0.246, 0.8135], ["O", 0.9461, 0.275, 0.862], ["O", 0.9609, 0.4476, 0.4859], ["Zr", 0.3869, 0.2102, 0.6006], ["O", 0.0651, 0.6232, 0.622], ["O", 0.4433, 0.4799, 0.9136], ["O", 0.5786, 0.7487, 0.5408], ["Mg", 0.5224, 0.1732, 0.9015], ["O", 0.9686, 0.8212, 0.8086], ["Mg", 0.6043, 0.831, 0.7473], ["O", 0.6236, 0.2261, 0.7294], ["O", 0.2613, 0.5105, 0.661], ["O", 0.7277, 0.4688, 0.7417], ["Mg", 0.1651, 0.7796, 0.9344], ["O", 0.4607, 0.3535, 0.5751], ["O", 0.5148, 0.4269, 0.809], ["Mg", 0.3027, 0.0336, 0.91], ["O", 0.6994, 0.2822, 0.5988], ["O", 0.9722, 0.2758, 0.9515], ["Zr", 0.0839, 0.7097, 0.7606], ["O", 0.1463, 0.1237, 0.474], ["O", 0.2784, 0.0832, 0.5739], ["Zr", 0.3134, 0.3547, 0.9131], ["Zr", 0.3912, 0.6499, 0.7646], ["Mg", 0.1199, 0.8891, 0.84], ["O", 0.4349, 0.2468, 0.9513], ["O", 0.031, 0.0021, 0.8893], ["O", 0.9478, 0.0777, 0.6341], ["O", 0.8879, 0.8614, 0.6519], ["O", 0.2167, 0.4403, 0.9566], ["Zr", 0.7912, 0.9905, 0.6212], ["Zr", 0.1939, 0.4293, 0.7124], ["O", 0.5237, 0.102, 0.571], ["O", 0.3, 0.7411, 0.5022], ["Mg", 0.6762, 0.1751, 0.5503], ["O", 0.7371, 0.3319, 0.8116], ["O", 0.7895, 0.0224, 0.873], ["Mg", 0.116, 0.4766, 0.5171], ["O", 0.36, 0.2471, 0.7634], ["Zr", 0.9329, 0.6739, 0.85], ["Zr", 0.7859, 0.2798, 0.7531], ["Zr", 0.5523, 0.931, 0.5567], ["O", 0.8191, 0.7544, 0.8925], ["Mg", 0.1509, 0.0296, 0.5342], ["Mg", 0.9638, 0.4331, 0.8192], ["Zr", 0.4874, 0.1235, 0.7506], ["O", 0.1342, 0.894, 0.5708], ["O", 0.02, 0.07, 0.7282], ["O", 0.4904, 0.9491, 0.4958], ["Mg", 0.5254, 0.7675, 0.6453], ["O", 0.4614, 0.634, 0.6088], ["O", 0.1274, 0.6561, 0.9839], ["Zr", 0.8275, 0.756, 0.7015], ["O", 0.2691, 0.9661, 0.8543], ["Mg", 0.537, 0.0128, 0.6589], ["Zr", 0.7848, 0.1917, 0.851], ["Zr", 0.9203, 0.9693, 0.7717], ["Zr", 0.6589, 0.2697, 0.6606], ["O", 0.1708, 0.2563, 0.7122], ["Mg", 0.3594, 0.4183, 0.5325], ["O", 0.2511, 0.9274, 0.9562], ["O", 0.1263, 0.1185, 0.9879], ["O", 0.9955, 0.985, 0.5046], ["O", 0.1412, 0.8323, 0.6498], ["O", 0.2854, 0.6796, 0.9058], ["Zr", 0.4271, 0.9296, 0.8308], ["O", 0.0776, 0.7558, 0.8803], ["O", 0.7951, 0.7912, 0.4905], ["O", 0.8814, 0.7526, 0.5702], ["O", 0.124, 0.6018, 0.4674], ["O", 0.8343, 0.5949, 0.6636], ["O", 0.474, 0.1818, 0.6548], ["O", 0.2188, 0.1896, 0.9027], ["O", 0.7557, 0.5256, 0.5644], ["Zr", 0.1391, 0.4616, 0.6088], ["O", 0.2452, 0.5228, 0.559], ["O", 0.394, 0.8873, 0.6577], ["O", 0.5264, 0.9759, 0.7193], ["Mg", 0.889, 0.589, 0.6024], ["O", 0.0112, 0.5306, 0.8808], ["O", 0.2498, 0.7336, 0.7261], ["Zr", 0.9119, 0.4827, 0.7061], ["O", 0.2805, 0.4875, 0.7656], ["O", 0.8126, 0.4902, 0.9466], ["O", 0.988, 0.8335, 0.9609], ["O", 0.2415, 0.3447, 0.4963], ["O", 0.2046, 0.7502, 0.8076], ["O", 0.5854, 0.6544, 0.7733], ["O", 0.4222, 0.2813, 0.8652], ["O", 0.4715, 0.0161, 0.896], ["O", 0.5158, 0.7655, 0.9426], ["Zr", 0.0377, 0.9679, 0.6741], ["O", 0.8963, 0.6435, 0.7427], ["Zr", 0.6666, 0.5206, 0.801], ["Mg", 0.9452, 0.4085, 0.9167], ["O", 0.7671, 0.279, 0.5089], ["Mg", 0.5896, 0.9008, 0.9112], ["O", 0.4354, 0.8256, 0.7744], ["O", 0.3963, 0.8548, 0.5737], ["O", 0.5856, 0.4394, 0.6548], ["O", 0.0569, 0.5842, 0.8068], ["O", 0.8133, 0.321, 0.6886], ["Mg", 0.0346, 0.7807, 0.5992], ["Mg", 0.3538, 0.8886, 0.7199], ["O", 0.3072, 0.0276, 0.7525], ["O", 0.4641, 0.5334, 0.5063], ["O", 0.2263, 0.2979, 0.615], ["O", 0.6539, 0.6227, 0.9787], ["Mg", 0.8582, 0.4086, 0.5351], ["O", 0.9463, 0.3744, 0.7594], ["O", 0.752, 0.005, 0.5573], ["Zr", 0.179, 0.1407, 0.7609], ["Zr", 0.1945, 0.6145, 0.8541], ["Zr", 0.457, 0.6496, 0.8876], ["O", 0.7437, 0.9377, 0.9512], ["O", 0.699, 0.0895, 0.6582], ["O", 0.2385, 0.434, 0.8608]]}, "definitions": "The barrier for holes is the channel's valence edge less the insulator's, and that for electrons is the insulator's conduction edge less the channel's. By our own rule, the glass's valence edge passes over one filled level for every 20 anions, which in oxides usually puts it 0.2 to 0.7 eV under the highest, and with nitrogen can put it further. Its conduction edge passes over up to as many empty levels that are spread over fewer than ten atoms.", "run_times": ["r²SCAN and HSE06 on the channel's crystal in our DFT code (8 atoms): 44 s on 16 vCPUs (Intel Xeon).", "melt, quench and vibrations of the glass with PET-MAD, 6 runs (110 atoms): 1,913 to 2,056 s each on 4 vCPUs (AMD EPYC).", "r²SCAN relaxation of the glass in our DFT code, 6 runs (110 atoms): 125 to 583 s each on 16 vCPUs (AMD EPYC).", "levels of the glass in our DFT code, once with HSE06 and twice with dielectric-dependent PBE0, 6 runs (110 atoms): 225 to 669 s each on 16 vCPUs (AMD EPYC).", "melt and quench of the insulator on the channel with PET-MAD, 10 runs (239 atoms): 632 to 1,253 s each on 16 vCPUs (AMD EPYC, Intel Xeon).", "r²SCAN relaxation of the stack in our DFT code, 10 runs (239 atoms): 244 to 863 s each on 16 vCPUs (AMD EPYC, Intel Xeon)."]}